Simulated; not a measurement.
{"formula": "C13H14BrN3O2", "space_group": "P-1", "property": "band gap", "method": {"name": "HSE06, without phonons or spin–orbit coupling, but for the values that name the coupling", "program": "dft", "known_error": "In our tests on crystals of molecules or rare-gas atoms, HSE06's gap was 2 to 4.6 eV narrower than our G₀W₀'s and 3.8 narrower than one measured band gap, though 0.3 above one edge of absorption."}, "notes": ["Coordinates of k are in the reciprocal axes of the conventional cell."], "structure": {"cell": {"a": 6.85, "b": 7.404, "c": 13.107, "alpha": 90.26, "beta": 91.69, "gamma": 104.47}, "sites": [["C", "2i", 0.0028, 0.142, 0.2828], ["C", "2i", 0.0527, 0.7513, 0.6417], ["C", "2i", 0.0602, 0.0526, 0.7142], ["C", "2i", 0.0498, 0.3068, 0.1049], ["C", "2i", 0.1464, 0.6514, 0.8644], ["C", "2i", 0.1396, 0.0024, 0.148], ["C", "2i", 0.1339, 0.1962, 0.1915], ["C", "2i", 0.1705, 0.845, 0.5644], ["C", "2i", 0.1802, 0.1453, 0.6381], ["C", "2i", 0.2345, 0.0377, 0.5614], ["C", "2i", 0.2207, 0.4831, 0.0902], ["C", "2i", 0.3458, 0.503, 0.1888], ["C", "2i", 0.4322, 0.2827, 0.3104], ["H", "2i", 0.0093, 0.6006, 0.643], ["H", "2i", 0.0139, 0.2721, 0.8096], ["H", "2i", 0.0208, 0.2205, 0.0357], ["H", "2i", 0.1644, 0.6055, 0.0743], ["H", "2i", 0.2279, 0.2963, 0.6367], ["H", "2i", 0.3099, 0.8827, 0.9402], ["H", "2i", 0.2781, 0.5699, 0.2491], ["H", "2i", 0.3258, 0.1048, 0.4999], ["H", "2i", 0.3111, 0.4608, 0.0264], ["H", "2i", 0.3621, 0.3351, 0.3749], ["H", "2i", 0.4232, 0.1346, 0.322], ["H", "2i", 0.4512, 0.7615, 0.8687], ["H", "2i", 0.4088, 0.6431, 0.6902], ["H", "2i", 0.5024, 0.5816, 0.1814], ["O", "2i", 0.1478, 0.5073, 0.8158], ["O", "2i", 0.2349, 0.9776, 0.074], ["N", "2i", 0.0191, 0.8694, 0.2045], ["N", "2i", 0.3143, 0.7807, 0.8894], ["N", "2i", 0.3402, 0.3093, 0.2123], ["Br", "2i", 0.2496, 0.7017, 0.4592]], "relaxed_in": "r²SCAN+rVV10", "starting_structure": "a measured one from the Crystallography Open Database"}, "values": {"band_gap_eV": 4.3, "gap_type": "indirect", "valence_top_at": "zone-boundary point k = (0, 0, 0.5)", "conduction_bottom_at": "zone-boundary point k = (0.5, 0, 0)", "least_direct_gap_eV": 4.36, "least_direct_gap_at": "zone-boundary point k = (0.5, 0, 0)", "band_gap_with_spin_orbit_eV": 4.29}, "ground_state": {"method": "r²SCAN+rVV10", "program": "dft", "energy_above_hull_meV_per_atom": 212, "band_gap_eV": 3.41, "magnetic_order": "none"}, "notes_on_the_results": {"notes": ["The gap with spin–orbit coupling is HSE06's, less the 0.01 eV that the coupling takes from the gap in r²SCAN on this structure."]}, "run_times": {"this_property": ["HSE06 single point with band energies (66 atoms, 12 k-points, bands at 7 k-points): 43 s on 32 vCPUs (Intel Xeon).", "r²SCAN single point, 2 runs (66 atoms): 15 s (18 k-points) and 45 s (72 k-points) on 16 vCPUs (Intel Xeon).", "r²SCAN single point with band energies, 2 runs (66 atoms, 18 k-points): 30 s (bands at 44 k-points) and 39 s (bands at 73 k-points) on 16 vCPUs (Intel Xeon).", "r²SCAN+SOC single point with band energies (66 atoms, 18 k-points, with a search for the band edges over many further k-points): 47 s on 16 vCPUs (Intel Xeon).", "Together these used 70 vCPU-minutes.", "Of these, the runs added for a study of the band edges with spin–orbit coupling (methods run: r²SCAN, r²SCAN+SOC) used 47 vCPU-minutes.", "A calculation may also rest on runs that weren't added for it."]}}